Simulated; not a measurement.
{"formula": "BiAlCl6", "space_group": "P2_1/c", "property": "one free layer's structure and bands, and the energy to peel it off the crystal", "method": {"name": "r²SCAN+rVV10, with HSE06 for the gap that is marked so", "program": "dft", "known_error": "In our tests its exfoliation energies lay within the wide scatter of measurements for three crystals and 35% under the one measurement for a fourth, the gaps of 11 monolayers were on average a fifth narrower than tunnelling spectra give on a substrate (which itself narrows them), and the ionisation energies of three dichalcogenides were within 0.15 eV of the usual values on a substrate, so that with the narrow gaps their affinities came out 0.4 to 0.6 eV too large, while wide-gap BN's ionisation energy was 1.5 eV too small. Those tests were all without HSE06."}, "notes": ["Energies are for each Å² that the layer has in the crystal.", "X lies along the layer's a, and Y along its b.", "The layer's other figures leave out spin–orbit coupling.", "The shortest contact between the crystal's layers is Cl–Cl.", "The layer was relaxed with about 14 Å of vacuum between its images, keeping its symmetry, and wasn't tested for distortions or unstable vibrations.", "The space group and the ground state are the bulk crystal's, as are the sizes of the errors in the later notes, though their warnings about the method hold for the layer too.", "The remaining notes are on the crystal's structure and ground state.", "Without spin–orbit coupling, the gap in r²SCAN+rVV10 of a compound of Pb, Bi or Po can be far wider than the real one, as it is in PbTe and Bi₂Te₃.", "With spin–orbit coupling a gap in r²SCAN+rVV10 is usually too narrow, so it needn't be nearer the real one than the gap without."], "caution": "Some of these results are doubtful; see the notes after them.", "values": {"exfoliation_energy_meV_per_Å2": null, "exfoliation_energy_without_relaxing_the_layer_meV_per_Å2": 11.8, "layer_band_gap_eV": null, "layer_spacing_in_the_crystal_Å": 4.32, "shortest_contact_between_layers_Å": 3.21}, "structure": {"free_layer": {"layer_group_in_its_standard_setting": "p2_1/b11", "cell": {"a": 10.057, "b": 18.681, "gamma": 90.0}, "columns": ["element", "x", "y", "height_Å"], "atoms": [["Bi", 0.5383, 0.3957, -0.683], ["Bi", 0.9617, 0.8957, -0.683], ["Bi", 0.0383, 0.1043, 0.683], ["Bi", 0.4617, 0.6043, 0.683], ["Al", 0.7028, 0.7454, -0.612], ["Al", 0.7972, 0.2454, -0.612], ["Al", 0.2028, 0.7546, 0.612], ["Al", 0.2972, 0.2546, 0.612], ["Cl", 0.5573, 0.431, -3.011], ["Cl", 0.9427, 0.931, -3.011], ["Cl", 0.5457, 0.7018, -1.793], ["Cl", 0.9543, 0.2018, -1.793], ["Cl", 0.6077, 0.2406, -1.582], ["Cl", 0.8923, 0.7406, -1.582], ["Cl", 0.2069, 0.8143, -1.244], ["Cl", 0.2931, 0.3143, -1.244], ["Cl", 0.6766, 0.8579, -0.198], ["Cl", 0.8234, 0.3579, -0.198], ["Cl", 0.1649, 0.985, -0.173], ["Cl", 0.3351, 0.485, -0.173], ["Cl", 0.6649, 0.515, 0.173], ["Cl", 0.8351, 0.015, 0.173], ["Cl", 0.1766, 0.6421, 0.198], ["Cl", 0.3234, 0.1421, 0.198], ["Cl", 0.7069, 0.6857, 1.244], ["Cl", 0.7931, 0.1857, 1.244], ["Cl", 0.1077, 0.2594, 1.582], ["Cl", 0.3923, 0.7594, 1.582], ["Cl", 0.0457, 0.7982, 1.793], ["Cl", 0.4543, 0.2982, 1.793], ["Cl", 0.0573, 0.069, 3.011], ["Cl", 0.4427, 0.569, 3.011]], "relaxed_in": "r²SCAN+rVV10"}, "bulk_crystal": {"cell": {"a": 7.638, "b": 11.821, "c": 10.083, "beta": 93.3}, "sites": [["Bi", "4e", 0.1896, 0.0375, 0.1518], ["Al", "4e", 0.5014, 0.2296, 0.7769], ["Cl", "4e", 0.0171, 0.571, 0.178], ["Cl", "4e", 0.009, 0.6379, 0.5432], ["Cl", "4e", 0.2539, 0.2109, 0.6665], ["Cl", "4e", 0.2814, 0.6632, 0.8261], ["Cl", "4e", 0.4799, 0.5938, 0.1752], ["Cl", "4e", 0.506, 0.1304, 0.9555]], "relaxed_in": "r²SCAN+rVV10", "starting_structure": "a measured one from the Crystallography Open Database"}}, "ground_state": {"method": "r²SCAN+rVV10", "program": "dft", "energy_above_hull_meV_per_atom": 12, "magnetic_order": "none"}, "notes_on_the_results": {"notes": ["The state of the free layer is in doubt, since its cell was still changing at our limit on its steps. So the relaxed layer's figures are unreliable, and none is given as a value. Its structure is given as its runs left it.", "The layer changes its shape when it's freed, with atoms moving by up to 1.1 Å.", "Where the edges lie is less sure than the gap, since other valleys may come close.", "In HSE06, by the DFT code, at the same positions and without spin–orbit coupling, the layer's gap is 5.12 eV, direct or nearly so. The crystal's gap in HSE06 is 4.89 eV.", "In the DFT code's r²SCAN+rVV10, the layer's gap is 3.63 eV with spin–orbit coupling and 4.54 eV without."]}, "run_times": {"this_property": ["r²SCAN+rVV10 single point, 9 runs (32 atoms): from 9 s (28 k-points) to 23 s (4 k-points, cell with vacuum) on 16 vCPUs (AMD EPYC), summing to 2.2 min.", "r²SCAN+rVV10 single point (32 atoms, 2 k-points, cell with vacuum): 45 s on 4 vCPUs (AMD EPYC).", "r²SCAN+rVV10 relaxation in a fixed cell, 11 runs (32 atoms, 4 k-points, cell with vacuum): from 38 s (7 steps) to 78 s (11 steps) on 16 vCPUs (AMD EPYC), summing to 10 min.", "r²SCAN+rVV10 single point with band energies, 4 runs (32 atoms, cell with vacuum): from 43 s (4 k-points, bands at 12 k-points) to 1.9 min (6 k-points, bands at 33 k-points) on 16 vCPUs (AMD EPYC), summing to 5.0 min.", "HSE06 single point (32 atoms, 2 k-points, cell with vacuum): 27 s on 32 vCPUs (AMD EPYC).", "HSE06 single point with band energies (32 atoms, 8 k-points, bands at 1 k-point): 25 s on 32 vCPUs (AMD EPYC).", "r²SCAN+rVV10+SOC single point with band energies, 2 runs (32 atoms, 2 k-points, cell with vacuum): 65 s (with a search for the band edges over many further k-points) and 84 s (bands at 11 k-points) on 16 vCPUs (AMD EPYC).", "Together these used 5.9 vCPU-hours."]}}